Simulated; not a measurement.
{"formula": "Sr2P7I", "space_group": "P2_13", "property": "band gap", "method": {"name": "HSE06, without phonons or spin–orbit coupling, but for the values that name the coupling", "program": "dft", "known_error": "In our tests on 150 semiconductors to which it gave 1 to 4 eV, HSE06 missed the measured gap by 0.3 eV on average, and was up to about 1 eV too narrow in ionic ones."}, "notes": ["HSE06's band edges were sought on its k-mesh, at points where the ground state's bands lie at or near their edges, and where its own levels pointed to a narrower gap. So a place that symmetry doesn't fix is usually taken from those bands, and is only rough.", "The change that spin–orbit coupling makes to the gap is from HSE06 made self-consistent with it.", "Coordinates of k are in the reciprocal axes of the conventional cell."], "caution": "The crystal's structure or ground state is in some doubt; see the notes after the results.", "values": {"band_gap_eV": 2.78, "gap_type": "indirect, but nearly direct", "valence_top_at": "near k = (0.3, 0, 0)", "conduction_bottom_at": "Γ", "least_direct_gap_eV": 2.81, "least_direct_gap_at": "near k = (0.22, 0, 0)", "band_gap_with_spin_orbit_eV": 2.77, "least_direct_gap_with_spin_orbit_eV": 2.79}, "structure": {"cell": {"a": 9.95}, "sites": [["Sr", "4a", 0.0982, 0.0982, 0.0982], ["Sr", "4a", 0.8454, 0.8454, 0.8454], ["P", "4a", 0.2796, 0.2796, 0.2796], ["P", "12b", 0.0294, 0.6433, 0.0424], ["P", "12b", 0.0363, 0.6431, 0.6894], ["I", "4a", 0.6508, 0.6508, 0.6508]], "relaxed_in": "r²SCAN+rVV10", "starting_structure": "a calculated one from the Materials Project"}, "ground_state": {"method": "r²SCAN+rVV10", "program": "dft", "energy_above_hull_meV_per_atom": 0, "band_gap_eV": 2.33, "band_gap_with_spin_orbit_eV": 2.32, "magnetic_order": "none"}, "notes_on_the_results": {"notes": ["At their nearest, the two edges' k-points lie 0.19 Å⁻¹ apart.", "The remaining notes are on the crystal's structure and ground state.", "Learned potentials relaxed some other structures of this formula and put them higher, and DFT didn't calculate them, so one may still be lower."]}, "run_times": {"this_property": ["HSE06 single point with band energies (40 atoms, 3×3×3 k-mesh, bands at 5 k-points): 2.0 min on 32 vCPUs (AMD EPYC).", "HSE06 single point with band energies (40 atoms, 4 k-points, bands at 2 k-points): 53 s on 16 vCPUs (AMD EPYC).", "HSE06+SOC single point with band energies (40 atoms, 4 k-points, bands at 2 k-points): 9.8 min on 16 vCPUs (AMD EPYC).", "Together these used 3.9 vCPU-hours."]}}